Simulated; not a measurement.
{"guest": "Ni", "face": "C54-TiSi₂(111)", "about": "Ni in place of Ti, from the face inwards. That bears on whether it gathers at the face of a growing film of TiSi2, or is buried in it. The face was cut from the crystal with a = 4.81, b = 8.27, c = 8.54 Å, with Si outermost.", "method": "Plane-wave PAW DFT in VASP 6.6.1, with its usual datasets at 450 eV. rev-vdW-DF2 made the structures, from the proposals of the learned potential PET-MAD. RPBE, BEEF-vdW and r²SCAN+rVV10 are single points on those, with all lengths scaled to each one's own lattice. The face is an ideal one, in a small cell with no other defect, and energies are electronic unless they say otherwise. The slab is Ti18Si36, 10.6 Å thick with its lowest 15 atoms held, in a cell of 0.68 nm² by 24.4 Å. Its k-mesh is 3×2 shifted for structures and 5×4 shifted for energies, which are extrapolated from a Gaussian smearing of 0.2 eV, and have a dipole correction. The slab's runs have no spin, and each state was tested for a magnet from one start in rev-vdW-DF2. As the clean slab relaxed, an atom moved by 1.07 Å from the ideal cut. Against rev-vdW-DF2's, lengths are +0.7% in RPBE, -0.1% in BEEF-vdW, -0.4% in r²SCAN+rVV10. The guest is counted from ferromagnetic solid Ni, and the atom that it replaces from solid Ti, which needn't be in equilibrium with this compound.", "search": "One Ti atom was replaced in each of 3 of its planes. At each site, PET-MAD relaxed 32 starts up to 1.5 Å off the site, and DFT the lowest one or two that stayed within 2.4 Å of it and left the other atoms on theirs. Any structure in which whole planes of the film had slid was set aside, even if lower, since these values are for the unfaulted film. The guest may be lower between the atoms, on top of the face, or where a neighbour has filled the site, none of which is sought here, and nor is any barrier.", "known_errors": ["Our check against measurements, mostly quoted ones, had only lone atoms in pure metals, with no halogen and only two on a lattice site. It added the interstitials' zero-point energies. For the deepest H's energy against the enthalpy of solution in the bulk, in 14 cases (H), rev-vdW-DF2 was off by a mean 0.11 eV (24% of their mean size), and by 21% in the changes between them, which met our mark. The first figure is 42% in RPBE, 52% in BEEF-vdW and 23% in r²SCAN+rVV10. For the face's state against the deepest, beside the enthalpy of segregation, in 15 cases (C, S, Si and H), rev-vdW-DF2 was off by a mean 0.29 eV (23% of their mean size), and by 56% in the changes between them, which missed our mark. The first figure is 25% in RPBE, 25% in BEEF-vdW and 30% in r²SCAN+rVV10. Those on a lattice site were off by 0.70 eV (50%) and 0.75 eV (79%), against measurements that we had marked beforehand as weak.", "In random samples, the differences between a case's states and tops moved by a mean 0.01 eV (1% of their mean size) and at most 0.10 eV, in 174 cases, with two more k-points each way in rev-vdW-DF2. Lone atoms' formation energies then moved by a mean 0.01 eV (1% of their mean size) and at most 0.14 eV, in 171 cases. The Bader charges' grid wasn't tested.", "Our DFT code, a second code with its own datasets, differed on the energies between states and tops by a mean 0.02 eV (1% of their mean size) and at most 0.14 eV, in 122 cases, and in r²SCAN+rVV10 by a mean 0.02 eV (1% of their mean size) and at most 0.15 eV, in 122 cases. It didn't repeat the formation energies.", "On lattice sites, a larger slab moved those differences in rev-vdW-DF2 by a mean 0.11 eV (13% of their mean size) and at most 0.53 eV, in 18 cases, and the formation energies by a mean 0.09 eV (5% of their mean size) and at most 0.59 eV, in 20 cases.", "Between the atoms, a larger slab moved those differences in rev-vdW-DF2 by a mean 0.08 eV (4% of their mean size) and at most 0.37 eV, in 9 cases, and the formation energies by a mean 0.05 eV (4% of their mean size) and at most 0.20 eV, in 9 cases.", "With three times the starts, on the same potential, 1 of 119 states and 1 of 15 tops were new or over 0.05 eV lower."], "sites": [{"site_under_the_outermost_atoms_Å": 1.0, "the_guest_lies": "in the site", "formation_energy_eV": {"rev-vdW-DF2": 0.85, "RPBE": 0.75, "BEEF-vdW": 0.78, "r²SCAN+rVV10": 0.95, "range": "0.20 eV, 24% of their mean size", "signs": "agree"}, "energy_over_that_at_4.7_Å_eV": {"rev-vdW-DF2": -1.19, "RPBE": -1.16, "BEEF-vdW": -1.18, "r²SCAN+rVV10": -1.28, "range": "0.12 eV, 10% of their mean size", "signs": "agree"}, "in_rev-vdW-DF2": {"move_off_the_site_Å": 0.34, "height_over_the_clean_face's_outermost_atoms_Å": -1.27, "nearest_neighbours_Å": {"Si": [2.36, 2.39, 2.45, 2.46, 2.47, 2.58, 2.59]}, "bader_charge_e": -0.39, "largest_move_of_a_film_atom_Å": 0.36, "it_and_its_neighbours_Å": "Ni 0.00 0.00 -1.27; Si -1.02 -0.98 -3.16; Si -1.58 -1.69 -0.67; Si 2.11 1.09 -0.65; Si -1.50 1.64 -0.21; Si 0.62 0.97 -3.46; Si 2.09 -1.04 -2.37; Si 1.93 -1.16 0.01"}}, {"site_under_the_outermost_atoms_Å": 1.8, "the_guest_lies": "in the site", "formation_energy_eV": {"rev-vdW-DF2": 1.64, "RPBE": 1.57, "BEEF-vdW": 1.6, "r²SCAN+rVV10": 1.86, "range": "0.29 eV, 17% of their mean size", "signs": "agree"}, "energy_over_that_at_4.7_Å_eV": {"rev-vdW-DF2": -0.4, "RPBE": -0.34, "BEEF-vdW": -0.36, "r²SCAN+rVV10": -0.38, "range": "0.06 eV, 16% of their mean size", "signs": "agree"}, "in_rev-vdW-DF2": {"move_off_the_site_Å": 0.52, "height_over_the_clean_face's_outermost_atoms_Å": -2.28, "nearest_neighbours_Å": {"Si": [2.34, 2.45, 2.46, 2.47, 2.63, 2.64, 2.78, 2.83]}, "bader_charge_e": -0.32, "largest_move_of_a_film_atom_Å": 0.27, "it_and_its_neighbours_Å": "Ni 0.00 0.00 -2.28; Si -0.03 -2.05 -3.40; Si 1.52 1.92 -2.32; Si -2.26 -0.97 -2.32; Si 0.76 0.87 -4.46; Si 2.28 -1.00 -3.12; Si -1.50 1.99 -3.13; Si 1.46 -1.68 -0.61; Si -2.04 1.01 -0.61"}}, {"site_under_the_outermost_atoms_Å": 4.7, "the_guest_lies": "in the site", "formation_energy_eV": {"rev-vdW-DF2": 2.04, "RPBE": 1.91, "BEEF-vdW": 1.96, "r²SCAN+rVV10": 2.24, "range": "0.33 eV, 16% of their mean size", "signs": "agree"}, "in_rev-vdW-DF2": {"move_off_the_site_Å": 0.16, "height_over_the_clean_face's_outermost_atoms_Å": -4.84, "nearest_neighbours_Å": {"Si": [2.42, 2.52, 2.54, 2.57, 2.67, 2.71, 2.72, 2.75, 2.83]}, "bader_charge_e": -0.21, "largest_move_of_a_film_atom_Å": 0.17, "it_and_its_neighbours_Å": "Ni 0.00 0.00 -4.84; Si -0.75 -1.03 -6.90; Si -1.41 -2.04 -4.40; Si 2.35 0.87 -4.39; Si 0.17 1.98 -3.22; Si -1.45 1.93 -5.99; Si 0.89 0.92 -7.23; Si -0.57 -0.94 -2.35; Si -2.16 0.98 -3.45; Si 2.34 -1.09 -5.99"}}], "run_times": ["rev-vdW-DF2 single points on a crystal at several volumes in VASP, 3 runs (1 to 6 atoms): 356 to 784 s each on 16 vCPUs (AMD EPYC).", "RPBE single points on a crystal at several volumes in VASP, 3 runs (1 to 6 atoms): 41 to 281 s each on 16 vCPUs (AMD EPYC).", "BEEF-vdW single points on a crystal at several volumes in VASP, 3 runs (1 to 6 atoms): 380 to 917 s each on 16 vCPUs (AMD EPYC).", "r²SCAN+rVV10 single points on a crystal at several volumes in VASP, 3 runs (1 to 6 atoms): 106 to 1,004 s each on 16 vCPUs (AMD EPYC).", "a search with the learned potential PET-MAD, 4 runs (54 atoms): 43 to 59 s each on 16 vCPUs (AMD EPYC, Intel Xeon).", "rev-vdW-DF2 relaxation of a slab in VASP, with the learned potential PET-MAD choosing the steps, 5 runs (54 atoms): 446 to 732 s each on 16 vCPUs (AMD EPYC).", "rev-vdW-DF2 single point on a slab in VASP, with Bader's charges by critic2, 4 runs (54 atoms): 436 to 751 s each on 16 vCPUs (AMD EPYC, Intel Xeon).", "RPBE, BEEF-vdW and r²SCAN+rVV10 single points on a slab in VASP, 4 runs (54 atoms): 1,650 to 6,171 s each on 16 vCPUs (AMD EPYC).", "rev-vdW-DF2 test for spin in VASP, 4 runs (54 atoms): 721 to 1,115 s each on 16 vCPUs (AMD EPYC)."]}